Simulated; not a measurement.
{"formula": "Sc5Ge4", "space_group": "Pnma", "property": "surface energy and work function", "of": {"face": "(1 0 0)", "termination": "Ge, with 2 Sc at 0.34 Å and 2 Sc at 1.44 Å beneath it as cut"}, "method": {"name": "r²SCAN on a slab", "program": "dft", "known_error": "In our r²SCAN tests, work functions were 0.2 eV too low on average and up to 0.7 (37 faces of 16 crystals), and five elements' mean surface energies within 21% of measurement; compounds' are untested."}, "notes": ["The surface stress is rough: in our test on one face of a metal, it went from 0.8 to 1.9 N/m with the mesh and the thickness.", "The cut isn't flat, but goes round some atoms.", "The cut breaks 24.1 Sc–Ge (2.81 to 3.02 Å), 16.1 Sc–Sc (3.20 to 3.49 Å) and 2.0 Ge–Ge (2.65 Å) bonds per nm², for the two new faces together.", "The slab is bare and stoichiometric. A learned potential (PET-OMat) chose its cut and starting positions, from which r²SCAN relaxed it, with its middle held. A reconstruction may have been missed, and no other thickness was tried."], "structure": {"cell": {"a": 7.162, "b": 13.773, "c": 7.228}, "sites": [["Sc", "4c", 0.2128, 0.25, 0.0025], ["Sc", "8d", 0.0332, 0.1009, 0.6762], ["Sc", "8d", 0.1204, 0.6191, 0.8384], ["Ge", "4c", 0.08, 0.25, 0.3801], ["Ge", "4c", 0.3406, 0.25, 0.6412], ["Ge", "8d", 0.2199, 0.0434, 0.0312]], "relaxed_in": "r²SCAN", "starting_structure": "a calculated one from the Materials Project", "slab": {"atoms": 72, "thickness_A": 14.3, "surface_cell": {"a": 7.23, "b": 13.77, "gamma": 90.0}}}, "values": {"surface_energy_J_per_m2": 1.37, "work_function_eV": 3.7, "tensile_surface_stress_averaged_over_directions_N_per_m": 1.3, "outer_atoms_move_out_from_slab_middle_A": {"Ge": -0.08}}, "ground_state": {"method": "r²SCAN", "program": "dft", "energy_above_hull_meV_per_atom": 0, "magnetic_order": "none"}, "notes_on_the_results": {"notes": ["Another cut of this face gives 1.39 J/m²."]}, "run_times": {"this_property": ["The learned potential PET-OMat, first guess at the structure, which DFT may not use (36 atoms): 8 s on 4 vCPUs (Intel Xeon).", "The learned potential PET-OMat, screening and relaxations of candidate slabs, 3 runs (at most 112 atoms): from 69 s (1 face) to 5.3 min (12 faces) on 16 vCPUs, summing to 7.7 min.", "r²SCAN relaxation in a fixed cell, 5 runs (cell with vacuum): from 39 s (36 atoms, 30 k-points, 5 steps) to 3.8 min (72 atoms, 18 k-points, 6 steps) on 16 vCPUs (AMD EPYC), summing to 11 min.", "r²SCAN single point, 2 runs (36 atoms): 4 s (64 k-points, cell with vacuum) and 5 s (320 k-points) on one H100 GPU.", "r²SCAN single point, 6 runs: from 78 s (36 atoms, 320 k-points) to 3.3 min (72 atoms, 32 k-points, cell with vacuum) on 16 vCPUs (AMD EPYC), summing to 12 min.", "Together these used 8.3 vCPU-hours and 9 s of an H100.", "These runs were for 5 cuts of its faces together."]}}